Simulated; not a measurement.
{"formula": "SrIr2B2", "space_group": "Fddd", "property": "relaxed structure and formation energy", "method": {"name": "r²SCAN", "program": "our DFT code", "known_error": "On alloys and other crystals with few anions or none in our tests, it missed measured formation enthalpies by 0.05 eV per atom and volumes by 1.5% on average."}, "notes": ["A learned potential took the relaxation's first steps, and DFT finished it. No distortion of lower symmetry was looked for, except any that an order of spins or orbitals brings, so the crystal may be unstable against one.", "The values with spin–orbit coupling rest on a further run, with no atom moved. All the others leave it out. In our tests on six compounds, our DFT code and VASP differed by 0.01 eV per atom on average in the coupling's effect on the formation energy.", "The hull is built from a list of measured and predicted phases of these elements, in the same method. Most of those were relaxed by a learned potential and then loosely by DFT, which in a few left the potential's cell as it was.", "In our tests the cohesive energies of 22 transition metals missed by 0.4 eV per atom on average, and a compound carries its elements' errors in proportion.", "The states at the Fermi level are averaged over about 0.1 eV."], "values": {"formation_energy_eV_per_atom": -0.728, "energy_above_hull_meV_per_atom": 0, "cohesive_energy_eV_per_atom": 6.41, "band_gap_eV": 0.0, "states_at_fermi_level_per_eV_per_atom": 0.17, "unenhanced_sommerfeld_coefficient_mJ_per_K2_per_mol_of_atoms": 0.39, "density_g_per_cm3": 10.72, "volume_Å3_per_atom": 15.29, "magnetic_order": "none", "formation_energy_with_spin_orbit_eV_per_atom": -0.709, "band_gap_with_spin_orbit_eV": 0.0, "states_at_fermi_level_with_spin_orbit_per_eV_per_atom": 0.17, "dimensions_of_bonding": 3, "is_polar": false, "nearest_neighbours_Å": {"Ir–B": 2.11, "Sr–B": 3.07}, "neighbours": {"Sr": "10 B (2 at 3.07, 4 at 3.16 and 4 at 3.45 Å) and 8 Ir (4 at 3.08 and 4 at 3.34 Å)", "Ir": "4 B (2 at 2.11 and 2 at 2.16 Å), 3 Ir at 2.80 Å and 4 Sr (2 at 3.08 and 2 at 3.34 Å)", "B": "4 Ir (2 at 2.11 and 2 at 2.16 Å) and 5 Sr (1 at 3.07, 2 at 3.16 and 2 at 3.45 Å)"}, "shortest_distances_of_other_pairs_Å": {"Sr–Sr": 3.87}, "lowest_mixture_of_other_formulas": [{"formula": "Sr2Ir5B4", "space_group": "Fmmm", "share_of_atoms": 0.776, "formation_energy_eV_per_atom": -0.649, "structure_is_by_analogy": true}, {"formula": "SrIrB", "space_group": "Cmce", "share_of_atoms": 0.141, "formation_energy_eV_per_atom": -0.592, "structure_is_by_analogy": true}, {"formula": "SrB6", "space_group": "Pm-3m", "share_of_atoms": 0.082, "formation_energy_eV_per_atom": -0.527, "structure_is_from": "the Materials Project"}], "energy_above_that_mixture_meV_per_atom": -97}, "measured": ["Measured at an unlisted temperature: a = 6.027 Å, b = 9.404 Å and c = 10.723 Å (Zeitschrift für Naturforschung B 34, 1221, 1979; COD 7209434). The relaxed volume is 0.6% larger. In the measured cell, the relaxed fractional coordinates put every atom within 0.03 Å of its measured place.", "Measured: volume 15.19 Å³/atom (diffraction)."], "structure": {"origin_choice": 2, "cell": {"a": 6.064, "b": 9.419, "c": 10.707}, "sites": [["Sr", "8a", 0.125, 0.125, 0.125], ["Ir", "16g", 0.125, 0.125, 0.4941], ["B", "16f", 0.125, 0.4511, 0.125]], "relaxed_in": "r²SCAN", "before_relaxation": {"source": "a measured one from the Crystallography Open Database", "space_group": "Fddd", "origin_choice": 2, "cell": {"a": 6.027, "b": 9.404, "c": 10.723}, "sites": [["Sr", "8a", 0.125, 0.125, 0.125], ["Ir", "16g", 0.125, 0.125, 0.4948], ["B", "16f", 0.125, 0.448, 0.125]]}}, "notes_on_the_results": {"notes": ["The formation energy is relative to fcc Sr (ferromagnetic in r²SCAN, unlike the real metal; the moments lower it by about 8 meV per atom), fcc Ir and α-rhombohedral B.", "Learned potentials relaxed some other structures of this formula and put them higher, and DFT didn't calculate them. The nearest is in space group I4/mmm, and is estimated to lie about 95 meV per atom higher.", "The relaxed crystal is itself among the listed phases, one from the Materials Project, and the Materials Project or the COD lists a sample in its space group.", "No lower state came from starting with parallel spins.", "It has no gap, as the valence and conduction bands overlap, by at least 0.61 eV.", "With spin–orbit coupling it has no gap, as the valence and conduction bands overlap by at least 0.43 eV. Without it there is none, as they overlap by at least 0.61 eV. The two overlaps come from different k-points, so a change in them needn't all be the coupling's."]}, "run_times": {"relaxation_and_ground_state": ["Our DFT code, r²SCAN single point, 5 runs (10 atoms): from 5 s (245 k-points, light settings) to 27 s (4×4×4 k-mesh, spin-polarised) on 4 vCPUs (AMD EPYC), summing to 73 s.", "Our DFT code, r²SCAN relaxation (10 atoms, 256 k-points, 6 steps): 14 s on 16 vCPUs (AMD EPYC).", "Our DFT code, r²SCAN single point with band energies, 2 runs (10 atoms, 7×7×7 k-mesh): 13 s (bands at 258 k-points) and 22 s (bands at 849 k-points) on 16 vCPUs.", "Our DFT code, r²SCAN single point with band energies, 2 runs (10 atoms, 7×7×7 k-mesh): 7 s (bands at 22 k-points) and 9 s (bands at 42 k-points) on 4 vCPUs (AMD EPYC).", "Our DFT code, r²SCAN single point with density of states (10 atoms, 5×5×5 k-mesh, 10×10×10 k-mesh for the density of states): 6 s on 16 vCPUs (Intel Xeon).", "Our DFT code, r²SCAN+SOC single point with density of states (10 atoms, 5×5×5 k-mesh, 10×10×10 k-mesh for the density of states): 90 s on 16 vCPUs (AMD EPYC).", "Our DFT code, r²SCAN+SOC single point with band energies (10 atoms, 5×5×5 k-mesh, bands at 12 k-points): 23 s on 16 vCPUs (Intel Xeon).", "Together these used 51 vCPU-minutes."]}}